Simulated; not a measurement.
{"formula": "CsUCl5", "space_group": "C2/c", "property": "Bader charges", "method": {"name": "r²SCAN+U (U = 1 eV on uranium), with Bader's analysis of the density", "program": "our DFT code", "known_error": "In our tests on over 100 crystals, our DFT code's and VASP's mean charges of an element differed by 0.01 e in the median, and by about 0.3 e at most, in perchlorates, where our DFT code's match a calculation with all the electrons."}, "notes": ["Sites are numbered by element in the order of the structure's list, and are given only where an element's atoms differ by 0.05 e or more.", "A Bader charge is not an oxidation state: in a salt it's usually smaller, and in an alloy it also counts how the atoms share the space.", "Our own script averages the atoms' charges, and gives any maximum of the density on a bond between two like atoms of a non-metal or metalloid to those atoms.", "The values leave out spin–orbit coupling.", "The remaining notes are on the crystal's structure and ground state.", "The ground state's moments on uranium are the spins alone, without the orbital moments that spin–orbit coupling brings. The real moments on uranium, and their order, may be quite different, or they may vanish.", "In our tests on UO₂, CeO₂ and CeF₃, the gap in r²SCAN+U was about 1 to 3 eV too narrow (against the measured gaps in Chen and Kaltsoyannis, J. Phys. Chem. C 126, 11426, 2022; Lukens et al., Chemical Science, 2023; and Itoh et al., Journal of Luminescence, 2009).", "With spin–orbit coupling a gap in r²SCAN+U is usually too narrow, so it needn't be nearer the real one than the gap without.", "r²SCAN+U can choose the wrong magnetic order, or give one to a crystal that really has none."], "caution": "The crystal's structure or ground state is in some doubt; see the notes after the results.", "values": {"mean_charges_e": {"Cs": 0.9, "U": 2.42, "Cl": -0.66}, "charges_of_unlike_sites_e": {"Cl1": -0.72, "Cl2": -0.66, "Cl3": -0.64}, "mean_basin_volumes_Å3": {"Cs": 41.1, "U": 19.2, "Cl": 35.7}}, "structure": {"cell": {"a": 12.36, "b": 7.837, "c": 11.125, "beta": 114.55}, "sites": [["Cs", "4e", 0, 0.4974, 0.25], ["U", "4a", 0, 0, 0], ["Cl", "4e", 0, 0.0286, 0.25], ["Cl", "8f", 0.1256, 0.2774, 0.0487], ["Cl", "8f", 0.1851, 0.1892, 0.6069]], "relaxed_in": "r²SCAN+U (U = 1 eV on uranium)", "starting_structure": "a calculated one from the Alexandria database"}, "ground_state": {"method": "r²SCAN+U", "program": "our DFT code", "energy_above_hull_meV_per_atom": 37, "magnetic_order": "antiferromagnetic"}, "notes_on_the_results": {"notes": ["The basins leave out 2% of the cell, where the density is under 0.001 electrons per bohr³.", "The remaining notes are on the crystal's structure and ground state.", "The crystal's relaxation moved far from the starting structure."]}, "run_times": {"this_property": ["Our DFT code, r²SCAN+U single point with Bader charges (14 atoms, 75 k-points, spin-polarised): 2.6 min on 16 vCPUs (Intel Xeon)."]}}